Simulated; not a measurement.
{"formula": "Cu8ZnIn2", "space_group": "Immm", "property": "optical response and colour of a metal", "method": {"name": "r²SCAN", "program": "dft", "known_error": "In our tests on 21 metals, its reflectance near 633 nm missed the measured one by 4 percentage points in the median, but by 19 to 28 in copper, TiN and AuAl₂, and in an earlier test by 38 in VN."}, "notes": ["The spectrum is that of independent particles, without local fields or spin–orbit coupling. The free electrons' damping isn't calculated, but taken as 0.1 eV. The transitions between bands are smeared by 0.1 eV, and their lifetimes, which would smooth peaks and dips, are left out.", "A reflectance is a flat surface's at normal incidence, and the colour is that of its mirror reflection in daylight. They and ε are means over polarisations. The film is free-standing and has that mean ε, and the sunlight is AM1.5G. The sphere is far smaller than the wavelength, and a value for a range is a mean over photon energy.", "r²SCAN puts the filled d bands of Cu too high, so any transitions from them begin too low, in a true metal by some tenths of an eV.", "The lowest plasmon is taken as the first energy at which ε₁ rises through zero with an ε₂ under 2, or under 5 if that zero is sharp. The strongest peak of energy loss can lie far higher. Over 8 eV ε₁ often grazes zero, so the plasmon can be many eV wide, and another zero could have counted. Its energy hasn't been tested against measurement."], "values": {"unscreened_plasma_energy_of_free_electrons_eV": 7.49, "least_unscreened_plasma_energy_over_polarisations_eV": 6.59, "polarisation_of_plasmon_and_onset": "along b", "lowest_plasmon_eV": 11.98, "interband_onset_eV": null, "reflectance_percent": {"450 nm": 54, "550 nm": 71, "633 nm": 84, "650 nm": 86}, "permittivity_at_633_nm": {"ε1": -15, "ε2": 6.2}, "interband_ε2": {"0.5 eV": 121, "0.75 eV": 46, "1 eV": 21, "1.25 eV": 16, "1.5 eV": 9.3, "2 eV": 5.5, "3 eV": 7.6, "5 eV": 6.0}, "plasmonic_quality_−ε1/ε2_at_633_nm": 2.5, "colour_CIELAB": {"L*": 88, "a*": 4, "b*": 15, "C*": 15}, "sunlight_absorbed_by_an_opaque_piece_percent": 20, "daylight_through_a_10_nm_film_percent": 42, "width_of_hyperbolic_range_eV": 0.0, "absorption_of_a_small_sphere_in_water_um2_per_um3": {"400 to 700 nm": 26, "700 to 1350 nm": 1.4}, "mean_interband_ε2_from_800_to_2500_nm": 35}, "structure": {"cell": {"a": 3.478, "b": 7.987, "c": 10.92}, "sites": [["Cu", "4g", 0, 0.2237, 0], ["Cu", "4i", 0, 0, 0.1714], ["Cu", "8l", 0, 0.2644, 0.3314], ["Zn", "2b", 0, 0.5, 0.5], ["In", "4j", 0.5, 0, 0.3622]], "relaxed_in": "r²SCAN", "starting_structure": "a calculated one from the Alexandria database"}, "ground_state": {"method": "r²SCAN", "program": "dft", "energy_above_hull_meV_per_atom": 38, "magnetic_order": "none"}, "notes_on_the_results": {"notes": ["The free electrons' plasma energy is 7.49 eV (7.8 along a, 8.1 along b and 6.6 along c). The plasmon is given for light polarised along b, where the crystal conducts best. With the transitions between bands, the lowest plasmon lies at 11.98 eV, where that polarisation's ε₁ rises through zero and ε₂, with the free electrons' part, is 1.2.", "Up to 8 eV, the mean ε₂ of the transitions between bands has a local peak of 8.7 at 3.5 eV. For light polarised along b, the ε₂ of the transitions between bands is already over 1 at 0.3 eV, the lowest energy that is looked at, so no onset is given. A clear window, in which it stays under 1 just above the plasmon, is looked for only where the plasmon lies under 5 eV.", "At 633 nm, depending on the polarisation, it reflects 85% along a, 87% along b and 80% along c, a contrast of 7 points.", "The absorption of a small sphere of it in water has no strong, clear peak between 0.5 and 5 eV, but rises to 88 μm² per μm³ by 5 eV. The sphere's plasmon needs ε₁ near −3.5 and a small ε₂."]}, "run_times": {"this_property": ["r²SCAN single point with independent-particle optics (11 atoms, 432 k-points, 216-point k-mesh for the optics, 145 bands, k·p interpolation between the k-points): 2.2 min on 4 vCPUs (AMD EPYC)."]}}